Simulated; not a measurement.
{"property": "capture of carriers at a defect's level", "host": "monoclinic HfO₂", "formula": "HfO2", "space_group": "P2_1/c", "defect": "Ta on a site of Hf next to an interstitial N", "symbol": "Ta_Hf–N_i", "level": "(+2/+1)", "method": "Every value is calculated by DFT, and not measured, in our plane-wave PAW DFT code. Each is under its method's name: the screened hybrid HSE06; DD-r²SCAN, which is r²SCAN with a share of 1/ε∞ = 0.22 of unscreened exact exchange; the middle-range hybrid HISS; or plain r²SCAN, whose gap is too narrow. The cell has 144 sites, on r²SCAN's lattice, with one mean-value k-point and smooth cutoffs centred on 510 eV (HSE06 and HISS) and 540 eV (DD-r²SCAN and r²SCAN). Each charge's start came from a search of many sites, shapes and spins in r²SCAN and HSE06, on an earlier build. HSE06 relaxed those starts. To find two states that a downhill path joins, one charge's structure is then given the other charge and relaxed. Each method relaxed both states at those spins, and followed each along the line through the minima, with closed shells kept unpolarised. Lower electronic states were searched for at both minima's structures, and not at the other points. The points take a looser SCF tolerance than the default, which moved a test's energy by under 0.2 meV. Where the carrier leaves its orbital on the defect, the difference of the two curves is extended as a straight line. Levels have Kumagai and Oba's correction (Phys. Rev. B 89, 195205), and count from that method's own band edges. The ions beyond the cell are added, as a second vibration that a point charge displaces, to the relaxation energies, Huang–Rhys factors, light, barriers and cross-sections. Cross-sections follow Alkauskas, Yan and Van de Walle (Phys. Rev. B 90, 075202), on each method's anharmonic curves. All take HSE06's electron–phonon coupling with the bands within 26 meV of the edge, uncorrected for the cell's charge, and a point charge's Sommerfeld factor at HSE06's harmonic mean mass. That analysis is by our own code. There is no spin–orbit coupling, dispersion term, vibrational entropy or narrowing of the gap by vibrations.", "lab_check": {"result": "This kind missed most of the marks that were set before it was compared with measurements. Only its levels passed. The figures are HSE06's, mostly for Si, Ge and GaN, and no gate oxide or silicon nitride was checked.", "levels": "Passed in HSE06 and DD-r²SCAN, and missed in the other two. 55 of 57 were found, and missed by 0.13 eV on average (10% of the gap), and by up to 0.67. DD-r²SCAN's missed by 0.13, HISS's by 0.18 and r²SCAN's by 0.28. Differences within a host missed by 0.14 eV, which is 90% of their mean size, though those over 0.2 eV had the right sign in 93% of pairs. The only three in oxides (Ga₂O₃ and ZnO) were all about 0.4 eV too shallow (34 to 71% of their depth). HSE06's gaps of GaN and AlN are 8% too narrow, and the other hybrids' 5 to 16% too wide. Oxides' gaps may be further off.", "relaxation_energies": "Missed. 20 were too large by 0.17 eV on average (53% of the measured mean), as an offset and not a factor, and the other hybrids' were larger still. In GaN about 0.07 eV of that comes from how the measured ones are defined. Changes within a host were good to 28%, and those over 0.1 eV had the right sign in 96% of pairs. Ten phonon energies were 37% too low, largely as they leave out the ions beyond the cell.", "light": "Missed. All 16 energies were too low, by 0.45 eV on average (17%; DD-r²SCAN's missed by 12% and HISS's by 11%) and by up to 1.3 in ZnO, though changes over 0.2 eV within a host all had the right sign. Ten widths in GaN were within 11% on average, but their order was unreliable.", "cross_sections": "Missed badly. 30 of 44 got a value. The 16 that release under three times their relaxation energy were off by a median factor of 10, and by up to 10⁵. The other 14 were off by a median factor of about 6,000, and by up to 10¹⁰ or more, nearly all too low, as were all 7 at attractive centres.", "barriers": "Missed. The cross-sections' own had a value for only 11, which missed by 0.02 eV on average, or as much as their size. Of the 16 classical barriers on the curves, 8 were under 0.1 eV, and the rest were 0.12 to 2.3 eV. So a high barrier or a small cross-section here doesn't show that the real capture is slow."}, "known_error": "A random sample, of 69 levels of 25 defects, was repeated in HSE06 in a cell about twice as large, at one k-point. In gaps over 2 eV the levels moved by 0.3% of the gap on average, the relaxation energies by 1.5% of their mean and the barriers by 5% of theirs. In narrower gaps those were 1.3%, 7% and 27%, the last mostly in a few cases. Cross-sections typically moved under twofold, but at worst by over 10⁵ (in Ge). By the later, fuller set of those repeats, about one in nine distances between the minima, and one in seven Huang–Rhys factors, moved by 10% or more. Searching 26 crossings in all coordinates changed their barriers by about 20% of their mean, and lowered 5 by over 0.1 eV. In a small cell, VASP's HSE06 repeated 172 sums of the two relaxation energies to 0.3% of their mean in the wider gaps, and to 0.5% in the narrower. In one more it ended in another electronic state, and was 55% higher. A barrier that rests on an extended curve is rough. Searching 61 defects again, with three times the random moves, found a lower state at 7 of their 183 stable charges (4%).", "definitions": "Q is the mass-weighted distance along the straight line from the higher charge's minimum (x = 0) to the lower's (x = 1). A charge's relaxation energy is its energy at the other's structure above its own minimum. Its phonon energy is from the cell's curvature along Q about that minimum, and its Huang–Rhys factor counts the phonons in its relaxation. A barrier on the curves is the least classical energy at which the two states meet, with the carrier at its band's edge. Tunnelling or a crossing off the line can make a real activation energy far lower, and a repulsive centre's field adds to it. Marcus's is (released − λ)²/4λ, for the mean relaxation energy λ, where the two are within twofold. A capture is inverted if it releases more than the final charge's relaxation energy. Light's energies are vertical ones, between the level and that band's edge. They're given where they lie in the gap and both charges keep the carrier on the defect, and don't show that it glows. A width is at half height, for a Gaussian. It takes one vibration along the line for all those in the cell, and so is narrower than they would give wherever soft and stiff ones both take part. A cross-section is for direct capture by many phonons alone, into one final structure, and is the coefficient over √(3kT/m), with the density-of-states mass. It leaves out capture through excited or hydrogen-like states, other vibrations, Auger capture and light, so a real one can be far larger. The carrier is taken to be in its band, though many oxides trap holes by themselves. A host's atom between the sites, with an empty site beside it, has sometimes just swung aside by about 1 Å, with its bonds whole. A small v is a vacancy.", "notes_with_values_in_HSE06_unless_they_name_another_method": ["In this host HSE06 traps a hole with no defect, about 0.11 eV from its band's edge. So a defect binds one only by as much as its level is deeper than that.", "Some of these results are doubtful; see the notes after them."], "band_gap_eV": {"HSE06": 5.72, "DD-r²SCAN": 6.58, "HISS": 6.58, "r²SCAN": 4.59}, "level_above_valence_band_eV": {"HSE06": 1.3, "DD-r²SCAN": 1.59, "HISS": 1.68, "r²SCAN": 0.67}, "distance_between_the_minima_u½Å": {"HSE06": 2.65, "DD-r²SCAN": 2.69, "HISS": 2.75, "r²SCAN": 2.51}, "longest_move_of_an_atom_Å": {"HSE06": 0.17, "DD-r²SCAN": 0.17, "HISS": 0.17, "r²SCAN": 0.16}, "part_of_each_relaxation_energy_from_ions_beyond_the_cell_eV": 0.28, "states": [{"charge": 2, "net_spin_μB": 0, "structure_in_HSE06": "One O lies between the sites, with 1 N at 1.23 Å, 1 Ta at 2.10 Å, 5 O at 2.23 to 2.66 Å and 3 Hf at 2.75 to 2.88 Å. One N lies 0.33 Å from a 3-fold site of O, with 1 O at 1.23 Å, 1 Ta at 2.16 Å and 2 Hf at 2.24 to 2.64 Å. One Ta lies on a 7-fold site of Hf, with 7 O at 2.01 to 2.20 Å and 1 N at 2.16 Å.", "relaxation_energy_eV": {"HSE06": 1.19, "DD-r²SCAN": 1.25, "HISS": 1.39, "r²SCAN": 0.94}, "phonon_energy_meV": {"HSE06": 35, "DD-r²SCAN": 36, "HISS": 37, "r²SCAN": 32}, "Huang_Rhys_factor": {"HSE06": 29.0, "DD-r²SCAN": 31.0, "HISS": 33.0, "r²SCAN": 24.0}}, {"charge": 1, "net_spin_μB": 1, "structure_in_HSE06": "One O lies between the sites, with 1 N at 1.33 Å, 1 Ta at 2.03 Å, 6 O at 2.36 to 2.82 Å and 3 Hf at 2.53 to 2.89 Å. One N lies on a 3-fold site of O, with 1 O at 1.33 Å, 1 Ta at 2.10 Å and 2 Hf at 2.20 to 2.44 Å. One Ta lies on a 7-fold site of Hf, with 7 O at 1.99 to 2.27 Å and 1 N at 2.10 Å.", "relaxation_energy_eV": {"HSE06": 1.28, "DD-r²SCAN": 1.33, "HISS": 1.42, "r²SCAN": 1.1}, "phonon_energy_meV": {"HSE06": 34, "DD-r²SCAN": 34, "HISS": 35, "r²SCAN": 32}, "Huang_Rhys_factor": {"HSE06": 33.0, "DD-r²SCAN": 34.0, "HISS": 36.0, "r²SCAN": 29.0}}], "electron_capture": {"reaction": "Ta_Hf–N_i(+2) + e⁻ → Ta_Hf–N_i(+1)", "centre": "attractive", "energy_released_eV": {"HSE06": 4.42, "DD-r²SCAN": 4.99, "HISS": 4.89, "r²SCAN": 3.92}, "barrier_on_the_curves_eV": {"DD-r²SCAN": "over 2.5", "HISS": "over 2.5"}, "Marcus's_barrier_eV": {"HSE06": 2.05, "DD-r²SCAN": "over 2.5", "HISS": 2.15, "r²SCAN": 2.07}, "emitted_light_eV": {"HSE06": 3.14, "DD-r²SCAN": 3.67, "HISS": 3.47, "r²SCAN": 2.82}, "its_width_at_0_K_eV": {"HSE06": 0.57, "DD-r²SCAN": 0.58, "HISS": 0.6, "r²SCAN": 0.54}, "absorbed_light_that_frees_the_carrier_eV": {"HSE06": 5.61, "DD-r²SCAN": 6.25, "HISS": 6.29}, "doubts_on_the_cross_section": "In HSE06 the capture releases over three times its relaxation energy, where one vibration gives far too little, and other routes usually take over. An attractive centre often captures much faster through its hydrogen-like states.", "direct_multiphonon_cross_section_at_300_K_cm²": {"HSE06": "under 1e-24", "DD-r²SCAN": "under 1e-24", "HISS": "under 1e-24", "r²SCAN": "under 1e-24"}, "in_HSE06": {"coupling_eV_per_u½Å": 0.017, "coupling_taken_at": "Ta_Hf–N_i(+1)", "Sommerfeld_factor_at_300_K": 21.0}}, "hole_capture": {"reaction": "Ta_Hf–N_i(+1) + h⁺ → Ta_Hf–N_i(+2)", "centre": "repulsive", "energy_released_eV": {"HSE06": 1.3, "DD-r²SCAN": 1.59, "HISS": 1.68, "r²SCAN": 0.67}, "barrier_on_the_curves_eV": {"HSE06": 0.0, "DD-r²SCAN": 0.03, "HISS": 0.02, "r²SCAN": 0.02}, "Marcus's_barrier_eV": {"HSE06": 0.0, "DD-r²SCAN": 0.02, "HISS": 0.01, "r²SCAN": 0.03}, "emitted_light_eV": {"HSE06": 0.11, "DD-r²SCAN": 0.33, "HISS": 0.29}, "absorbed_light_that_frees_the_carrier_eV": {"HSE06": 2.58, "DD-r²SCAN": 2.91, "HISS": 3.11, "r²SCAN": 1.77}, "direct_multiphonon_cross_section_at_300_K_cm²": {"HSE06": 1.2e-18, "DD-r²SCAN": 6.9e-19, "HISS": 8.4e-19, "r²SCAN": 5.3e-19}, "its_range_among_the_hybrids_in_decades": 0.2, "in_HSE06": {"coupling_eV_per_u½Å": 0.0057, "coupling_taken_at": "Ta_Hf–N_i(+2)", "Sommerfeld_factor_at_300_K": 0.0014, "coefficient_at_300_K_cm³_per_s": 7.9e-12, "cross_section_cm²": {"150 K": 1.8e-19, "450 K": 2.7e-18}, "its_activation_energy_near_300_K_eV": 0.06}}, "agreement_between_methods": {"the_level_lies": {"in the gap's lower half": "HSE06, DD-r²SCAN, HISS and r²SCAN"}, "the_lower_barrier_on_the_curves_is": {"the hole's": "HSE06, DD-r²SCAN, HISS and r²SCAN"}, "the_electron's_capture_is": {"inverted": "HSE06, DD-r²SCAN, HISS and r²SCAN"}, "the_hole's_capture_is": {"inverted": "HSE06, DD-r²SCAN and HISS", "not inverted": "r²SCAN"}, "range_of_λ_among_the_hybrids_as_percent_of_its_mean": 13}, "atoms_in_HSE06": {"orbital_that_takes_the_carrier": "By Löwdin's projections at x = 0.5 and one k-point, which can make like atoms differ, it has 44% on N1 (mostly p) and 30% on O1 (mostly p), and 1% on the half of the atoms that is furthest from the defect.", "bonds_and_near_distances_that_change_most_Å_from_+2_to_+1": ["Hf2–O1 2.748 → 2.531", "Hf2–N1 2.640 → 2.441", "O1–N1 1.229 → 1.328", "O2–Ta1 2.006 → 2.080", "O7–Ta1 2.203 → 2.270", "O1–Ta1 2.096 → 2.029"], "columns": "atom | place at x = 0, in Å from the defect's middle | move to x = 1, in Å | moments at x = 0 and 1, in μB | Bader charges likewise", "nearest_atoms": ["Ta1 | 1.02 -0.70 -0.56 | -0.08 0.04 0.01 | 0.00 0.00 | 3.04 3.03", "O1 | -0.63 -0.15 0.61 | 0.10 0.02 0.13 | 0.00 0.33 | -0.55 -0.69", "N1 | -0.38 0.85 -0.05 | 0.10 0.09 0.06 | 0.00 0.47 | -0.21 -0.58", "O2 | 1.97 -2.06 -1.69 | 0.00 -0.01 0.01 | 0.00 0.00 | -1.36 -1.38", "O3 | 1.57 -2.03 0.85 | -0.01 0.01 0.00 | 0.00 0.00 | -1.37 -1.38", "O4 | -0.65 -1.80 -0.89 | -0.02 -0.01 -0.02 | 0.00 0.01 | -1.28 -1.31", "O5 | 2.43 0.50 -1.41 | -0.01 0.01 0.00 | 0.00 0.00 | -1.37 -1.38", "O6 | 0.15 0.07 -2.29 | 0.04 -0.06 -0.09 | 0.00 0.02 | -1.30 -1.33", "O7 | 1.86 0.46 1.11 | 0.09 0.01 0.02 | 0.00 0.01 | -1.39 -1.39", "Hf1 | -2.20 2.16 -0.08 | 0.06 -0.03 0.01 | 0.00 0.02 | 2.72 2.73", "O8 | -0.73 0.21 2.93 | -0.06 0.07 0.12 | 0.00 0.03 | -1.32 -1.33", "O9 | -3.11 0.54 1.17 | 0.00 -0.01 0.00 | 0.00 0.00 | -1.40 -1.40", "Hf2 | 0.51 1.71 2.28 | -0.03 -0.05 -0.06 | 0.00 0.04 | 2.75 2.76", "O10 | -2.64 0.59 -1.43 | 0.01 -0.01 -0.01 | 0.00 0.01 | -1.40 -1.40"]}, "curves_in_HSE06": {"columns": "x | Q in u½Å | the cell's energy in eV above its own minimum, of Ta_Hf–N_i(+2) | of Ta_Hf–N_i(+1). Brackets mark a point that the curve leaves out, as one charge's electrons are changing their state there or before it, and a dash one that wasn't obtained.", "points": ["-1.47 | -3.90 | 2.615 | 6.510", "-1.10 | -2.92 | 1.414 | 4.642", "-0.74 | -1.96 | 0.614 | 3.130", "-0.38 | -1.00 | 0.153 | 1.925", "0.00 | 0.00 | 0.000 | 1.000", "0.25 | 0.66 | 0.063 | 0.557", "0.50 | 1.32 | 0.243 | 0.245", "0.75 | 1.98 | 0.528 | 0.061", "1.00 | 2.65 | 0.905 | 0.000", "1.38 | 3.65 | 1.609 | 0.136", "1.80 | 4.76 | (2.474) | 0.593", "2.23 | 5.91 | (3.341) | 1.388", "2.71 | 7.17 | – | 2.542"]}, "host_crystal": {"primitive_cell_Å": ["5.1136 0.0000 -0.0068", "0.0000 5.1816 0.0000", "-0.8647 0.0000 5.2237"], "supercell_matrix": [[-1, 2, -1], [1, 2, 1], [2, -1, -1]], "nearest_image_Å": 12.4, "means_over_directions_in_r²SCAN": {"optical_permittivity": 4.55, "static_permittivity": 17.6, "mean_longitudinal_optical_phonon_meV": 83}, "masses_of_one_band_and_valley_in_HSE06": {"electron": {"density_of_states": 1.6, "harmonic_mean": 1.3}, "hole": {"density_of_states": 3.1, "harmonic_mean": 2.7}}}, "notes_on_the_results": {"notes_with_values_in_HSE06_unless_they_name_another_method": ["This Ta_Hf–N_i(+2) lies 0.98 eV above the lowest that was found at that charge, and so is metastable. The level between the two charges' lowest states is at 2.28 eV from the valence band's edge.", "Ta_Hf–N_i(+1) is never the lowest charge (a negative U), by at least 0.08 eV: +2 and 0 are equal at 2.20 eV from the valence band's edge.", "In the search for starts this pair at +2 lay above its separated parts at every Fermi level, so there it isn't bound, and would last only while they can't move."]}, "run_times": ["HSE06 relaxation and search for lower electronic states in our DFT code, 4 runs (145 atoms): 30 to 44 s each on one H100.", "HSE06 in our DFT code: both charges' relaxations, the points of both curves, and the searches for lower electronic states (145 atoms): 314 s on one H100.", "HSE06 relaxation of the perfect supercell, and band edges in the primitive cell, in our DFT code (144 atoms): 19 s on one H200.", "HSE06 electron–phonon couplings with the band edges in our DFT code (145 atoms): 155 s on one H100.", "DD-r²SCAN in our DFT code: both charges' relaxations, the points of both curves, and the searches for lower electronic states (145 atoms): 448 s on one H100.", "DD-r²SCAN relaxation of the perfect supercell, and band edges in the primitive cell, in our DFT code (144 atoms): 17 s on one H200.", "HISS in our DFT code: both charges' relaxations, the points of both curves, and the searches for lower electronic states (145 atoms): 399 s on one H100.", "HISS relaxation of the perfect supercell, and band edges in the primitive cell, in our DFT code (144 atoms): 49 s on one H200.", "r²SCAN in our DFT code: both charges' relaxations, the points of both curves, and the searches for lower electronic states (145 atoms): 1,306 s on 32 vCPUs (Intel Xeon 6975P-C).", "r²SCAN relaxation of the perfect supercell, and band edges in the primitive cell, in our DFT code (144 atoms): 20 s on 32 vCPUs (AMD EPYC)."]}